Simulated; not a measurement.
{"material": "amorphous Ta₅₅La₁₈Nb₁₆Hf₁₁ oxide", "nominal_atomic_percent": {"Hf": 3.37, "La": 5.51, "Nb": 4.9, "O": 69.37, "Ta": 16.85}, "how_its_cells_were_made": "The learned potential PET-MAD-S 1.6 cooled 6 melts of about 101 atoms (starting temperature 3900 to 4500 K) at 87 to 99 K/ps, with its pressure corrected to DFT's, to 45% of their starting temperature, and then to 300 K in a few ps. VASP, in r²SCAN+rVV10 without spin, then relaxed each glass's atoms and volume at 0 K. Springs kept the hot anions from pairing. So fast a quench leaves more disorder than a real glass has, and the composition may really crystallise or unmix.", "cell": "Number 4 of 6. One cell's values scatter about the glass's.", "atoms_in_the_cell": {"Hf": 3, "La": 5, "Nb": 5, "O": 71, "Ta": 18}, "structure": {"method": "A learned potential's quench, last relaxed in r²SCAN+rVV10 by our DFT code.", "cubic_cell_side_angstrom": 11.334, "positions_angstrom": {"Hf": [[6.95, 4.28, 7.45], [4.61, 1.97, 2.87], [1.84, 3.82, 6.77]], "La": [[10.04, 10.58, 5.69], [8.8, 7.34, 8.15], [7.14, 10.93, 2.54], [10.21, 5.55, 4.69], [1.49, 7.26, 1.63]], "Nb": [[10.55, 3.95, 1.39], [7.59, 1.89, 5.15], [6.73, 5.26, 4.65], [0.62, 1.0, 9.24], [4.5, 8.28, 3.67]], "O": [[6.75, 0.08, 8.85], [6.87, 4.32, 2.96], [0.81, 10.68, 2.01], [10.64, 8.43, 1.13], [4.17, 6.34, 9.08], [0.82, 2.28, 7.65], [6.76, 5.66, 8.91], [5.09, 8.63, 1.72], [6.01, 9.35, 4.12], [4.32, 0.81, 9.52], [2.23, 7.72, 7.48], [4.58, 11.29, 2.55], [4.98, 11.33, 6.99], [9.58, 10.12, 10.48], [2.96, 10.8, 0.34], [11.18, 10.96, 7.84], [9.16, 8.26, 5.93], [5.57, 6.53, 11.3], [1.76, 5.08, 8.32], [3.46, 2.55, 7.08], [11.25, 0.88, 4.43], [9.33, 1.59, 6.42], [5.83, 6.92, 4.33], [0.83, 9.23, 6.02], [6.58, 8.63, 6.54], [1.1, 6.63, 3.93], [0.65, 2.32, 1.61], [4.85, 9.22, 10.18], [7.57, 11.19, 5.71], [3.64, 6.57, 2.98], [9.13, 2.66, 1.03], [8.28, 6.59, 3.85], [5.86, 1.69, 4.45], [5.59, 4.56, 5.9], [6.44, 3.98, 11.25], [10.7, 3.6, 3.33], [11.05, 8.33, 8.62], [2.62, 5.55, 5.66], [8.88, 4.04, 8.06], [6.9, 10.28, 0.22], [8.08, 3.75, 5.27], [6.6, 2.22, 7.06], [7.71, 5.96, 6.28], [7.73, 7.87, 1.14], [3.4, 2.29, 1.23], [1.83, 2.19, 10.19], [1.73, 3.42, 4.64], [5.37, 3.51, 8.78], [6.33, 1.93, 1.76], [8.43, 9.84, 7.96], [0.01, 6.66, 6.33], [2.28, 8.88, 9.56], [11.1, 4.02, 6.35], [1.96, 4.64, 2.06], [1.73, 6.6, 10.85], [3.56, 4.39, 10.82], [2.81, 9.17, 2.81], [3.37, 8.28, 5.11], [7.3, 8.42, 9.8], [2.52, 1.16, 3.41], [0.33, 4.15, 11.28], [0.4, 11.32, 10.79], [9.5, 6.72, 10.43], [9.35, 11.17, 1.62], [4.23, 3.87, 3.57], [10.25, 1.84, 9.22], [8.45, 1.33, 3.69], [2.15, 11.08, 8.59], [10.79, 5.93, 1.89], [8.58, 9.45, 3.77], [8.72, 5.04, 1.16]], "Ta": [[2.82, 5.02, 3.73], [2.38, 6.66, 9.13], [7.85, 10.21, 9.88], [7.42, 3.45, 1.37], [9.32, 6.9, 0.85], [1.56, 7.4, 5.66], [5.33, 5.06, 10.05], [4.88, 1.71, 7.91], [6.06, 8.32, 0.18], [6.68, 10.4, 7.1], [2.22, 3.37, 0.29], [3.48, 10.46, 9.95], [7.66, 8.19, 4.78], [10.16, 2.8, 7.52], [1.02, 9.4, 8.01], [10.66, 10.35, 0.78], [2.71, 10.92, 2.22], [0.77, 2.16, 3.53]]}}, "density": {"method": "The volume that VASP's r²SCAN+rVV10 gave after the learned potential's quench.", "known_error": "It was 4% from the measured density (root mean square) in 45 oxide glasses and dense films.", "g_per_cm3": 6.94}, "thermal_conductivity": {"method": "Calculated by the harmonic theory of Allen and Feldman, in r²SCAN+rVV10 without spin, by our plane-wave PAW DFT code. That relaxed the cell's atoms again at its volume, to 0.003 eV/Å, and found its force constants by perturbation theory, at 500 eV and Γ. They were interpolated to 4×4×4 wavevectors, with the long-ranged forces of the Born charges. A mode's diffusivity sums its couplings to the others by the heat flux, and we gave that sum's delta function a Gaussian's standard deviation of 1 meV, which is four spacings of the lower half of the modes. The modes have Bose–Einstein statistics, and the structure is frozen at every temperature. Anharmonicity, the long free paths of sound waves, any electrons' heat and a film's interfaces are left out.", "known_error": "It usually reads low, and it failed its check on films. For about 55 bulk oxide glasses at room temperature, it gave a median 0.8 of the measured value, and 0.65 to 1.1 for eight in ten. About a quarter of those were measured as diffusivities, which we multiplied by our own heat capacities. For 19 oxide and nitride films the median was 0.8 too, but that range was 0.5 to 1.6, and it predicted the changes between one laboratory's films no better than assuming none. In–Zn and In–Ga–Zn oxides read 0.45 to 0.75, and no oxide of Hf or Zr could be checked. Other temperatures are nearly unchecked, and the cold values can be much lower still, as Si₃N₄'s was at 100 K.", "at_300_k_w_per_m_k": 0.672, "along_x_y_and_z_at_300_k_w_per_m_k": [0.694, 0.681, 0.64], "by_temperature_w_per_m_k": {"100 K": 0.372, "150 K": 0.487, "200 K": 0.569, "250 K": 0.628, "300 K": 0.672, "400 K": 0.729, "500 K": 0.761, "600 K": 0.782}}, "dielectric_response": {"method": "Perturbation theory in r²SCAN+rVV10 by our DFT code, on a shifted 2×2×2 mesh, with the ions' part from the harmonic modes at Γ. One soft mode can dominate that part in a cell.", "known_error": "These weren't themselves checked against measurements. In 356 oxide cells both constants were a median 2% above those of a method in VASP, whose static constant erred by about 25% against measured oxides. That one was 1.6 to 1.8 times too high for five of nine films with much La or Zr, and only 0.4 to 0.6 of the four highest measured constants, those of Nb₂O₅, SrTa₂O₆, LaLuO₃ and a bismuth borate.", "electronic_dielectric_constant": 4.2, "static_dielectric_constant": 20.6, "mean_born_charges_e": {"Hf": 5.36, "La": 4.56, "Nb": 6.04, "O": -2.44, "Ta": 5.8}}, "run_times": ["r²SCAN+rVV10 relaxation, perturbation theory with a field and Allen–Feldman sums in our DFT code (102 atoms): 698 s on 16 vCPUs (AMD EPYC)."]}